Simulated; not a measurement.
{"formula": "HfB", "space_group": "Pnma", "property": "relaxed structure and formation energy", "method": {"name": "r²SCAN", "program": "dft", "known_error": "On alloys and other crystals with few anions or none in our tests, it missed measured formation enthalpies by 0.05 eV per atom and volumes by 1.5% on average. Its competing phases and elements may have used one too. Put on one zero, their energies agreed within 0.13 meV per atom in nine of ten, but about one magnetic run in fifty ended in another state."}, "notes": ["A learned potential took the relaxation's first steps, and DFT finished it. No distortion of lower symmetry was looked for, except any that an order of spins or orbitals brings, so the crystal may be unstable against one.", "The values with spin–orbit coupling rest on a further run, with no atom moved. All the others leave it out.", "The hull is built from a list of measured and predicted phases of these elements, in the same method. Most of those were relaxed by a learned potential and then loosely by DFT, which in a few left the potential's cell as it was.", "In our tests the cohesive energies of 22 transition metals missed by 0.4 eV per atom on average, and a compound carries its elements' errors in proportion.", "The states at the Fermi level are averaged over about 0.1 eV.", "The formation energy is relative to hcp Hf and α-rhombohedral B."], "structure": {"cell": {"a": 6.522, "b": 3.218, "c": 4.921}, "sites": [["Hf", "4c", 0.1779, 0.25, 0.1253], ["B", "4c", 0.0292, 0.25, 0.5944]], "relaxed_in": "r²SCAN", "before_relaxation": {"source": "a calculated one from the Alexandria database", "space_group": "Pnma", "cell": {"a": 6.544, "b": 3.223, "c": 4.942}, "sites": [["Hf", "4c", 0.1777, 0.25, 0.1255], ["B", "4c", 0.0289, 0.25, 0.5931]]}}, "values": {"formation_energy_eV_per_atom": -0.789, "energy_above_hull_meV_per_atom": 14, "cohesive_energy_eV_per_atom": 7.07, "band_gap_eV": 0.0, "states_at_fermi_level_per_eV_per_atom": 0.37, "unenhanced_sommerfeld_coefficient_mJ_per_K2_per_mol_of_atoms": 0.88, "density_g_per_cm3": 12.17, "volume_Å3_per_atom": 12.91, "magnetic_order": "none", "formation_energy_with_spin_orbit_eV_per_atom": -0.792, "band_gap_with_spin_orbit_eV": 0.0, "states_at_fermi_level_with_spin_orbit_per_eV_per_atom": 0.37, "dimensions_of_bonding": 3, "is_polar": false, "nearest_neighbours_Å": {"B–B": 1.9, "Hf–B": 2.5}, "neighbours": {"Hf": "7 B at 2.50 to 2.79 Å and 10 Hf at 3.08 to 3.48 Å", "B": "2 B at 1.90 Å (116° apart) and 7 Hf at 2.50 to 2.79 Å"}, "lowest_mixture_of_other_formulas": [{"formula": "HfB2", "space_group": "P6/mmm", "share_of_atoms": 0.75, "formation_energy_eV_per_atom": -1.07, "structure_is_from": "the Materials Project"}, {"formula": "Hf", "share_of_atoms": 0.25}], "energy_above_that_mixture_meV_per_atom": 14}, "measured": ["Measured on HfB (cubic, Fm-3m): band gap 0 eV (a metal, no gap).", "Measured on HfB (phase not stated): band gap 0 eV (a metal, no gap).", "Measured: density 12.19 g/cm³ (orthorhombic, theoretical density).", "Measured: density 12.19 g/cm³ (orthorhombic).", "Measured on HfB (phase not stated): formation enthalpy -47 kcal/mol (298 K)."], "notes_on_the_results": {"notes": ["Learned potentials relaxed some other structures of this formula and put them higher, and DFT didn't calculate them. The nearest is in space group Fm-3m, and is estimated to lie about 325 meV per atom higher.", "The relaxed crystal is itself among the listed phases, one built by analogy with a form of TiB.", "No lower state came from starting with parallel spins."]}, "run_times": {"relaxation_and_ground_state": ["The learned potential PET-MAD, first guess at the structure, which DFT may not use (8 atoms): 11 s on 4 vCPUs (Intel Xeon).", "r²SCAN single point, 5 runs (8 atoms): from 8 s (96 k-points, spin-polarised) to 26 s (320 k-points, spin-polarised, light settings) on 4 vCPUs, summing to 68 s.", "r²SCAN relaxation (8 atoms, 360 k-points, 7 steps): 20 s on 4 vCPUs (AMD EPYC 9R45).", "r²SCAN single point with band energies (8 atoms, 432 k-points, bands at 352 k-points): 15 s on 4 vCPUs (AMD EPYC 9R45).", "r²SCAN single point with density of states (8 atoms, 250 k-points, 2,000-point k-mesh for the density of states): 5 s on 16 vCPUs (AMD EPYC).", "r²SCAN+SOC single point with density of states (8 atoms, 250 k-points, 2,000-point k-mesh for the density of states): 61 s on 16 vCPUs (Intel Xeon).", "Together these used 25 vCPU-minutes."]}}